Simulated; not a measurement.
{"material": "monolayer ZrNCl on Bi(0001)", "family": "contacts to monolayer semiconductors", "design": {"channel": "ZrNCl", "contact": "Bi", "face": null}, "system": "monolayer ZrNCl on Bi(0001)", "channel": "ZrNCl", "contact": "Bi", "contact_structure": "arsenic type", "contact_face": "(0001)", "method": "One unstrained sheet on a slab of the contact, relaxed in r²SCAN+rVV10 by our DFT code, with 0.1 eV of Gaussian smearing, from a structure that the learned potential PET-MAD had chosen and relaxed. The free sheet's HSE06 band edges, with spin–orbit shifts from r²SCAN in VASP, are placed by the electrostatic potential at the sheet's innermost atoms. The values are the cells' weighted mean.", "check_against_measurements": {"summary": "Against published spectra of 18 monolayers on clean conductors (such as those of Bruix et al.), hole barriers were 0.20 eV off (root mean square, and 0.64 at worst), and the change from one channel to another 0.13 eV off, while three monolayer transistors' electron barriers (Xing et al. and Liu et al.) were 0.16 to 0.63 eV under the calculated ones. The change from one contact to another is much less sure: in those spectra it was 0.23 eV off, no better than predicting no change (0.20), and in devices, mostly of thicker flakes that were calculated as one sheet, it was 0.34 eV off against 0.42, a gain that rests on one laboratory's series, with only 5 of 14 large calculated changes measured at half their size or more. One more measured contact gave no result, as its relaxation didn't settle. A later comparison, with one spectrum each of MoSSe, WSSe, PtTe₂, phosphorene, arsenene and PbI₂ (such as that of Sakano et al.), was worse: their hole barriers were 0.38 eV off (0.73 for phosphorene), and a change of channel 0.41 eV, against 0.73 for predicting none. Beyond those, only the dichalcogenides of Mo and W, PtSe₂, InSe and GaSe were compared. The other properties, the metallic compounds and most of the other contacts weren't.", "properties": {"electron barrier": {"bar": "missed, with an error of 0.23 eV in a change of contact in spectra, against 0.20 for predicting no change, though it met the bar in devices and, over all the spectra, for a change of channel", "least_change_taken_as_resolved": "0.45 eV"}, "hole barrier": {"bar": "missed, with an error of 0.23 eV in a change of contact in spectra, against 0.20 for predicting no change, though it met the bar in devices and, over all the spectra, for a change of channel", "least_change_taken_as_resolved": "0.45 eV"}}, "failed": {"a barrier's change between two contacts, against spectra": "an error in a change of 0.23 eV, against a bar of 0.40 and 0.20 for predicting no change, though it beat that against devices"}}, "limits": "This is an ideal, clean and static contact to an undoped sheet, unlike a metal that is evaporated straight onto one. The free sheet's edges are moved rigidly, which leaves out the contact's screening of the gap and the mixing of their states. Barriers read from transistors can be far lower. Only pure Fe, Co and Ni have spin, and no charge density wave is looked for, though a contact's free top layer can relax into one. The sheet can shift one thin slab's work function by up to about 0.3 eV.", "definitions": "The electron barrier is the sheet's conduction edge less the Fermi level, and the hole barrier the Fermi level less its valence edge. The spacing is between the two facing planes of atoms. The work of separation parts the two without letting either relax.", "free_sheet": {"structure": "β", "lattice_A": [3.604, 3.604], "ionisation_energy_eV": 7.379, "electron_affinity_eV": 4.498}, "values": {"electron_barrier_eV": 0.2, "hole_barrier_eV": 2.681, "work_function_of_slab_underside_eV": 4.148, "vacuum_level_change_on_adding_sheet_eV": 0.597, "rigid_work_of_separation_J_per_m2": 0.218, "spacing_between_outer_planes_A": 3.433}, "cells": [{"contact_thickness": "6 planes", "contact_strains": [0.0033, 0.0033], "area_A2": 213.68, "weight": 0.5, "values": {"electron_barrier_eV": 0.201, "hole_barrier_eV": 2.68, "work_function_of_slab_underside_eV": 4.17, "vacuum_level_change_on_adding_sheet_eV": 0.574, "rigid_work_of_separation_J_per_m2": 0.217, "spacing_between_outer_planes_A": 3.422}, "largest_force_eV_per_A": 0.027, "structure_from_learned_potential": {"cell_A": [[-1.802, -15.604, 0.0], [12.613, -9.363, 0.0], [0.0, 0.0, 33.523]], "symbols": ["Zr", "Zr", "N", "N", "Cl", "Cl", "Zr", "Zr", "N", "N", "Cl", "Cl", "Zr", "Zr", "N", "N", "Cl", "Cl", "Zr", "Zr", "N", "N", "Cl", "Cl", "Zr", "Zr", "N", "N", "Cl", "Cl", "Zr", "Zr", "N", "N", "Cl", "Cl", "Zr", "Zr", "N", "N", "Cl", "Cl", "Zr", "Zr", "N", "N", "Cl", "Cl", "Zr", "Zr", "N", "N", "Cl", "Cl", "Zr", "Zr", "N", "N", "Cl", "Cl", "Zr", "Zr", "N", "N", "Cl", "Cl", "Zr", "Zr", "N", "N", "Cl", "Cl", "Zr", "Zr", "N", "N", "Cl", "Cl", "Zr", "Zr", "N", "N", "Cl", "Cl", "Zr", "Zr", "N", "N", "Cl", "Cl", "Zr", "Zr", "N", "N", "Cl", "Cl", "Zr", "Zr", "N", "N", "Cl", "Cl", "Zr", "Zr", "N", "N", "Cl", "Cl", "Zr", "Zr", "N", "N", "Cl", "Cl", "Bi", "Bi", "Bi", "Bi", "Bi", "Bi", "Bi", "Bi", "Bi", "Bi", "Bi", "Bi", "Bi", "Bi", "Bi", "Bi", "Bi", "Bi", "Bi", "Bi", "Bi", "Bi", "Bi", "Bi", "Bi", "Bi", "Bi", "Bi", "Bi", "Bi", "Bi", "Bi", "Bi", "Bi", "Bi", "Bi", "Bi", "Bi", "Bi", "Bi", "Bi", "Bi", "Bi", "Bi", "Bi", "Bi", "Bi", "Bi", "Bi", "Bi", "Bi", "Bi", "Bi", "Bi", "Bi", "Bi", "Bi", "Bi", "Bi", "Bi", "Bi", "Bi", "Bi", "Bi", "Bi", "Bi", "Bi", "Bi", "Bi", "Bi", "Bi", "Bi"], "positions_A": [[13.648, -39.962, 24.698], [15.451, -38.927, 22.087], [13.647, -39.965, 22.514], [15.448, -38.926, 24.243], [13.642, -37.882, 26.499], [13.654, -37.892, 20.232], [11.846, -36.841, 24.692], [13.648, -35.804, 22.076], [11.846, -36.843, 22.505], [13.646, -35.804, 24.233], [11.844, -34.767, 26.498], [11.846, -34.751, 20.231], [10.049, -33.725, 24.701], [11.847, -32.678, 22.087], [10.048, -33.721, 22.517], [11.848, -32.684, 24.242], [10.047, -31.652, 26.512], [10.044, -31.614, 20.268], [19.055, -43.088, 24.704], [20.857, -42.041, 22.096], [19.056, -43.086, 22.522], [20.858, -42.051, 24.251], [19.049, -41.015, 26.512], [19.072, -40.991, 20.266], [17.25, -39.967, 24.711], [19.056, -38.925, 22.113], [17.253, -39.968, 22.531], [19.052, -38.929, 24.265], [17.239, -37.886, 26.512], [17.275, -37.892, 20.27], [15.445, -36.844, 24.702], [17.253, -35.807, 22.1], [15.449, -36.848, 22.519], [17.245, -35.804, 24.253], [15.438, -34.762, 26.503], [15.461, -34.771, 20.244], [13.648, -33.723, 24.697], [15.45, -32.682, 22.084], [13.649, -33.723, 22.512], [15.447, -32.681, 24.24], [13.648, -31.644, 26.504], [13.642, -31.625, 20.245], [11.852, -30.602, 24.712], [13.646, -29.558, 22.093], [11.849, -30.598, 22.533], [13.652, -29.559, 24.248], [11.853, -28.519, 26.515], [11.828, -28.506, 20.276], [10.047, -27.477, 24.725], [11.841, -26.439, 22.104], [10.044, -27.478, 22.552], [11.85, -26.436, 24.257], [10.046, -25.391, 26.516], [10.023, -25.412, 20.28], [20.858, -39.967, 24.721], [22.657, -38.92, 22.115], [20.859, -39.965, 22.546], [22.661, -38.925, 24.266], [20.852, -37.886, 26.523], [20.858, -37.879, 20.299], [19.05, -36.843, 24.723], [20.852, -35.805, 22.118], [19.052, -36.847, 22.549], [20.853, -35.801, 24.269], [19.042, -34.757, 26.516], [19.057, -34.782, 20.277], [17.247, -33.72, 24.707], [19.05, -32.685, 22.095], [17.249, -33.725, 22.526], [19.048, -32.681, 24.25], [17.244, -31.639, 26.504], [17.248, -31.65, 20.24], [15.451, -30.6, 24.701], [17.25, -29.561, 22.082], [15.45, -30.6, 22.517], [17.251, -29.561, 24.239], [15.452, -28.519, 26.504], [15.442, -28.512, 20.238], [13.652, -27.477, 24.708], [15.448, -26.441, 22.085], [13.648, -27.478, 22.527], [15.453, -26.439, 24.241], [13.653, -25.393, 26.505], [13.631, -25.402, 20.249], [11.848, -24.353, 24.706], [13.644, -23.32, 22.079], [11.843, -24.357, 22.524], [13.65, -23.317, 24.236], [11.848, -22.275, 26.5], [11.829, -22.284, 20.236], [10.046, -21.236, 24.699], [11.844, -20.197, 22.077], [10.042, -21.238, 22.515], [11.847, -20.2, 24.234], [10.044, -19.166, 26.503], [10.044, -19.147, 20.242], [20.853, -33.717, 24.716], [22.651, -32.683, 22.093], [20.851, -33.722, 22.538], [22.657, -32.679, 24.248], [20.851, -31.637, 26.506], [20.844, -31.657, 20.25], [19.052, -30.6, 24.702], [20.853, -29.561, 22.085], [19.051, -30.602, 22.518], [20.854, -29.564, 24.24], [19.05, -28.525, 26.503], [19.059, -28.52, 20.236], [17.253, -27.481, 24.7], [19.055, -26.441, 22.089], [17.253, -27.482, 22.516], [19.054, -26.445, 24.245], [17.248, -25.402, 26.504], [17.265, -25.399, 20.242], [0.017, 0.009, 16.886], [-0.905, -7.83, 16.897], [1.813, -4.18, 16.889], [0.902, -11.965, 16.914], [3.598, -8.33, 16.914], [6.304, -4.686, 16.912], [2.7, -16.124, 16.916], [5.381, -12.479, 16.897], [8.104, -8.829, 16.889], [7.188, -16.656, 16.898], [9.901, -13.012, 16.865], [9.015, -20.805, 16.917], [8.415, -6.226, 15.318], [7.48, -14.053, 15.307], [10.214, -10.392, 15.305], [9.298, -18.214, 15.314], [12.017, -14.587, 15.307], [2.114, -1.57, 15.313], [-1.497, -12.989, 15.313], [1.207, -9.376, 15.313], [3.916, -5.74, 15.314], [2.987, -13.531, 15.313], [5.698, -9.88, 15.313], [4.787, -17.693, 15.318], [10.511, -7.802, 12.77], [9.61, -15.604, 12.77], [-0.3, -2.601, 12.77], [-1.201, -10.403, 12.77], [1.502, -6.762, 12.77], [4.204, -3.121, 12.77], [0.601, -14.564, 12.77], [3.303, -10.923, 12.77], [6.006, -7.282, 12.77], [5.105, -15.084, 12.77], [7.808, -11.443, 12.77], [6.907, -19.245, 12.77], [6.306, -4.681, 11.182], [5.406, -12.483, 11.182], [8.108, -8.842, 11.182], [7.207, -16.644, 11.182], [9.91, -13.004, 11.182], [0.0, 0.0, 11.182], [9.009, -20.806, 11.182], [-0.901, -7.802, 11.182], [1.802, -4.161, 11.182], [0.901, -11.963, 11.182], [3.604, -8.322, 11.182], [2.703, -16.124, 11.182], [8.408, -6.242, 8.599], [7.508, -14.044, 8.599], [10.21, -10.403, 8.599], [9.309, -18.205, 8.599], [12.012, -14.564, 8.599], [2.102, -1.56, 8.599], [-1.502, -13.004, 8.599], [1.201, -9.363, 8.599], [3.904, -5.722, 8.599], [3.003, -13.524, 8.599], [5.706, -9.883, 8.599], [4.805, -17.685, 8.599], [4.204, -3.121, 7.0], [3.303, -10.923, 7.0], [6.006, -7.282, 7.0], [5.105, -15.084, 7.0], [7.808, -11.443, 7.0], [10.511, -7.802, 7.0], [6.907, -19.245, 7.0], [9.61, -15.604, 7.0], [12.312, -11.963, 7.0], [11.412, -19.765, 7.0], [1.502, -6.762, 7.0], [0.601, -14.564, 7.0]]}, "structure_after_dft": {"cell_A": [[-1.802, -15.604, 0.0], [12.613, -9.363, 0.0], [0.0, 0.0, 33.523]], "symbols": ["Zr", "Zr", "N", "N", "Cl", "Cl", "Zr", "Zr", "N", "N", "Cl", "Cl", "Zr", "Zr", "N", "N", "Cl", "Cl", "Zr", "Zr", "N", "N", "Cl", "Cl", "Zr", "Zr", "N", "N", "Cl", "Cl", "Zr", "Zr", "N", "N", "Cl", "Cl", "Zr", "Zr", "N", "N", "Cl", "Cl", "Zr", "Zr", "N", "N", "Cl", "Cl", "Zr", "Zr", "N", "N", "Cl", "Cl", "Zr", "Zr", "N", "N", "Cl", "Cl", "Zr", "Zr", "N", "N", "Cl", "Cl", "Zr", "Zr", "N", "N", "Cl", "Cl", "Zr", "Zr", "N", "N", "Cl", "Cl", "Zr", "Zr", "N", "N", "Cl", "Cl", "Zr", "Zr", "N", "N", "Cl", "Cl", "Zr", "Zr", "N", "N", "Cl", "Cl", "Zr", "Zr", "N", "N", "Cl", "Cl", "Zr", "Zr", "N", "N", "Cl", "Cl", "Zr", "Zr", "N", "N", "Cl", "Cl", "Bi", "Bi", "Bi", "Bi", "Bi", "Bi", "Bi", "Bi", "Bi", "Bi", "Bi", "Bi", "Bi", "Bi", "Bi", "Bi", "Bi", "Bi", "Bi", "Bi", "Bi", "Bi", "Bi", "Bi", "Bi", "Bi", "Bi", "Bi", "Bi", "Bi", "Bi", "Bi", "Bi", "Bi", "Bi", "Bi", "Bi", "Bi", "Bi", "Bi", "Bi", "Bi", "Bi", "Bi", "Bi", "Bi", "Bi", "Bi", "Bi", "Bi", "Bi", "Bi", "Bi", "Bi", "Bi", "Bi", "Bi", "Bi", "Bi", "Bi", "Bi", "Bi", "Bi", "Bi", "Bi", "Bi", "Bi", "Bi", "Bi", "Bi", "Bi", "Bi"], "positions_A": [[13.647, -39.964, 24.695], [15.453, -38.926, 22.086], [13.647, -39.965, 22.518], [15.448, -38.926, 24.248], [13.643, -37.881, 26.5], [13.657, -37.889, 20.245], [11.845, -36.843, 24.69], [13.649, -35.804, 22.075], [11.845, -36.843, 22.51], [13.645, -35.803, 24.237], [11.846, -34.769, 26.499], [11.846, -34.751, 20.243], [10.046, -33.728, 24.7], [11.846, -32.678, 22.087], [10.046, -33.722, 22.524], [11.847, -32.684, 24.248], [10.049, -31.656, 26.516], [10.042, -31.61, 20.285], [19.052, -43.091, 24.701], [20.857, -42.042, 22.098], [19.055, -43.087, 22.526], [20.856, -42.052, 24.257], [19.048, -41.019, 26.515], [19.079, -40.988, 20.283], [17.247, -39.97, 24.709], [19.058, -38.925, 22.118], [17.252, -39.968, 22.537], [19.051, -38.929, 24.275], [17.237, -37.886, 26.516], [17.282, -37.893, 20.285], [15.443, -36.845, 24.701], [17.254, -35.807, 22.102], [15.448, -36.847, 22.526], [17.244, -35.802, 24.261], [15.437, -34.76, 26.505], [15.462, -34.775, 20.256], [13.647, -33.724, 24.694], [15.449, -32.682, 22.081], [13.648, -33.722, 22.517], [15.445, -32.68, 24.243], [13.651, -31.645, 26.505], [13.636, -31.625, 20.256], [11.851, -30.604, 24.712], [13.645, -29.557, 22.092], [11.848, -30.599, 22.541], [13.651, -29.559, 24.252], [11.859, -28.52, 26.519], [11.819, -28.504, 20.294], [10.046, -27.478, 24.729], [11.84, -26.44, 22.106], [10.043, -27.478, 22.564], [11.85, -26.436, 24.265], [10.05, -25.389, 26.52], [10.018, -25.419, 20.296], [20.856, -39.971, 24.724], [22.656, -38.92, 22.121], [20.858, -39.966, 22.557], [22.66, -38.925, 24.278], [20.853, -37.887, 26.529], [20.86, -37.88, 20.322], [19.047, -36.844, 24.726], [20.852, -35.806, 22.124], [19.051, -36.846, 22.561], [20.852, -35.801, 24.281], [19.041, -34.753, 26.52], [19.058, -34.793, 20.295], [17.244, -33.72, 24.705], [19.05, -32.687, 22.094], [17.248, -33.724, 22.531], [19.046, -32.679, 24.254], [17.244, -31.636, 26.504], [17.249, -31.656, 20.25], [15.45, -30.601, 24.696], [17.25, -29.562, 22.077], [15.449, -30.6, 22.519], [17.25, -29.561, 24.239], [15.456, -28.519, 26.503], [15.435, -28.512, 20.248], [13.652, -27.478, 24.706], [15.448, -26.44, 22.081], [13.648, -27.477, 22.532], [15.453, -26.439, 24.243], [13.658, -25.392, 26.507], [13.626, -25.402, 20.26], [11.848, -24.354, 24.706], [13.645, -23.321, 22.078], [11.843, -24.357, 22.532], [13.649, -23.317, 24.24], [11.851, -22.274, 26.502], [11.83, -22.291, 20.25], [10.044, -21.238, 24.696], [11.844, -20.198, 22.075], [10.042, -21.239, 22.519], [11.846, -20.201, 24.238], [10.045, -19.169, 26.504], [10.048, -19.149, 20.252], [20.851, -33.717, 24.716], [22.651, -32.685, 22.094], [20.85, -33.722, 22.547], [22.655, -32.679, 24.254], [20.852, -31.635, 26.508], [20.844, -31.666, 20.261], [19.05, -30.6, 24.697], [20.854, -29.562, 22.08], [19.05, -30.602, 22.52], [20.853, -29.564, 24.242], [19.051, -28.526, 26.502], [19.062, -28.521, 20.244], [17.251, -27.483, 24.694], [19.056, -26.441, 22.086], [17.252, -27.481, 22.517], [19.053, -26.446, 24.248], [17.249, -25.404, 26.504], [17.267, -25.398, 20.251], [0.026, 0.016, 16.825], [-0.902, -7.823, 16.841], [1.826, -4.175, 16.832], [0.907, -11.957, 16.872], [3.605, -8.321, 16.865], [6.313, -4.676, 16.871], [2.709, -16.123, 16.864], [5.385, -12.468, 16.841], [8.111, -8.812, 16.83], [7.188, -16.65, 16.845], [9.907, -13.002, 16.793], [9.014, -20.794, 16.863], [8.416, -6.21, 15.235], [7.478, -14.047, 15.226], [10.22, -10.376, 15.219], [9.3, -18.206, 15.233], [12.028, -14.584, 15.224], [2.125, -1.563, 15.23], [-1.49, -12.976, 15.237], [1.213, -9.371, 15.239], [3.93, -5.734, 15.236], [2.988, -13.524, 15.239], [5.7, -9.867, 15.233], [4.792, -17.69, 15.238], [10.511, -7.802, 12.747], [9.61, -15.604, 12.747], [-0.3, -2.601, 12.747], [-1.201, -10.403, 12.747], [1.502, -6.762, 12.747], [4.204, -3.121, 12.747], [0.601, -14.564, 12.747], [3.303, -10.923, 12.747], [6.006, -7.282, 12.747], [5.105, -15.084, 12.747], [7.808, -11.443, 12.747], [6.907, -19.245, 12.747], [6.306, -4.681, 11.156], [5.406, -12.483, 11.156], [8.108, -8.842, 11.156], [7.207, -16.644, 11.156], [9.91, -13.004, 11.156], [0.0, 0.0, 11.156], [9.009, -20.806, 11.156], [-0.901, -7.802, 11.156], [1.802, -4.161, 11.156], [0.901, -11.963, 11.156], [3.604, -8.322, 11.156], [2.703, -16.124, 11.156], [8.408, -6.242, 8.673], [7.508, -14.044, 8.673], [10.21, -10.403, 8.673], [9.309, -18.205, 8.673], [12.012, -14.564, 8.673], [2.102, -1.56, 8.673], [-1.502, -13.004, 8.673], [1.201, -9.363, 8.673], [3.904, -5.722, 8.673], [3.003, -13.524, 8.673], [5.706, -9.883, 8.673], [4.805, -17.685, 8.673], [4.204, -3.121, 7.062], [3.303, -10.923, 7.062], [6.006, -7.282, 7.062], [5.105, -15.084, 7.062], [7.808, -11.443, 7.062], [10.511, -7.802, 7.062], [6.907, -19.245, 7.062], [9.61, -15.604, 7.062], [12.312, -11.963, 7.062], [11.412, -19.765, 7.062], [1.502, -6.762, 7.062], [0.601, -14.564, 7.062]]}}, {"contact_thickness": "8 planes", "contact_strains": [0.0033, 0.0033], "area_A2": 213.68, "weight": 0.5, "values": {"electron_barrier_eV": 0.199, "hole_barrier_eV": 2.682, "work_function_of_slab_underside_eV": 4.126, "vacuum_level_change_on_adding_sheet_eV": 0.619, "rigid_work_of_separation_J_per_m2": 0.218, "spacing_between_outer_planes_A": 3.445}, "largest_force_eV_per_A": 0.029, "structure_from_learned_potential": {"cell_A": [[-1.802, -15.604, 0.0], [12.613, -9.363, 0.0], [0.0, 0.0, 37.638]], "symbols": ["Zr", "Zr", "N", "N", "Cl", "Cl", "Zr", "Zr", "N", "N", "Cl", "Cl", "Zr", "Zr", "N", "N", "Cl", "Cl", "Zr", "Zr", "N", "N", "Cl", "Cl", "Zr", "Zr", "N", "N", "Cl", "Cl", "Zr", "Zr", "N", "N", "Cl", "Cl", "Zr", "Zr", "N", "N", "Cl", "Cl", "Zr", "Zr", "N", "N", "Cl", "Cl", "Zr", "Zr", "N", "N", "Cl", "Cl", "Zr", "Zr", "N", "N", "Cl", "Cl", "Zr", "Zr", "N", "N", "Cl", "Cl", "Zr", "Zr", "N", "N", "Cl", "Cl", "Zr", "Zr", "N", "N", "Cl", "Cl", "Zr", "Zr", "N", "N", "Cl", "Cl", "Zr", "Zr", "N", "N", "Cl", "Cl", "Zr", "Zr", "N", "N", "Cl", "Cl", "Zr", "Zr", "N", "N", "Cl", "Cl", "Zr", "Zr", "N", "N", "Cl", "Cl", "Zr", "Zr", "N", "N", "Cl", "Cl", "Bi", "Bi", "Bi", "Bi", "Bi", "Bi", "Bi", "Bi", "Bi", "Bi", "Bi", "Bi", "Bi", "Bi", "Bi", "Bi", "Bi", "Bi", "Bi", "Bi", "Bi", "Bi", "Bi", "Bi", "Bi", "Bi", "Bi", "Bi", "Bi", "Bi", "Bi", "Bi", "Bi", "Bi", "Bi", "Bi", "Bi", "Bi", "Bi", "Bi", "Bi", "Bi", "Bi", "Bi", "Bi", "Bi", "Bi", "Bi", "Bi", "Bi", "Bi", "Bi", "Bi", "Bi", "Bi", "Bi", "Bi", "Bi", "Bi", "Bi", "Bi", "Bi", "Bi", "Bi", "Bi", "Bi", "Bi", "Bi", "Bi", "Bi", "Bi", "Bi", "Bi", "Bi", "Bi", "Bi", "Bi", "Bi", "Bi", "Bi", "Bi", "Bi", "Bi", "Bi", "Bi", "Bi", "Bi", "Bi", "Bi", "Bi", "Bi", "Bi", "Bi", "Bi", "Bi", "Bi"], "positions_A": [[4.501, -31.755, 28.814], [6.308, -30.718, 26.213], [4.505, -31.759, 26.631], [6.301, -30.714, 28.366], [4.492, -29.672, 30.614], [4.516, -29.681, 24.356], [2.705, -28.634, 28.808], [4.506, -27.592, 26.195], [2.705, -28.633, 26.624], [4.503, -27.592, 28.351], [2.705, -26.555, 30.616], [2.696, -26.534, 24.357], [0.909, -25.512, 28.825], [2.702, -24.468, 26.205], [0.905, -25.509, 26.647], [2.709, -24.469, 28.359], [0.911, -23.428, 30.627], [0.881, -23.42, 24.387], [9.915, -34.878, 28.838], [11.712, -33.831, 26.23], [9.915, -34.876, 26.664], [11.718, -33.835, 28.382], [9.909, -32.795, 30.638], [9.91, -32.794, 24.415], [8.106, -31.753, 28.837], [9.908, -30.717, 26.23], [8.108, -31.758, 26.663], [9.909, -30.712, 28.381], [8.098, -29.667, 30.627], [8.109, -29.695, 24.387], [6.303, -28.631, 28.818], [8.106, -27.596, 26.205], [6.305, -28.636, 26.637], [8.105, -27.592, 28.359], [6.3, -26.55, 30.615], [6.303, -26.56, 24.35], [4.508, -25.51, 28.812], [6.307, -24.472, 26.194], [4.506, -25.511, 26.628], [6.308, -24.473, 28.35], [4.509, -23.43, 30.615], [4.5, -23.422, 24.35], [2.709, -22.387, 28.818], [4.506, -21.352, 26.196], [2.704, -22.388, 26.636], [4.51, -21.351, 28.351], [2.709, -20.303, 30.614], [2.69, -20.315, 24.356], [0.905, -19.264, 28.813], [2.702, -18.232, 26.186], [0.899, -19.268, 26.63], [2.706, -18.229, 28.343], [0.905, -17.187, 30.609], [0.888, -17.193, 24.342], [11.716, -31.749, 28.837], [13.51, -30.713, 26.212], [11.712, -31.752, 26.663], [13.519, -30.709, 28.366], [11.716, -29.663, 30.626], [11.69, -29.688, 24.385], [9.91, -28.627, 28.825], [11.707, -27.594, 26.2], [9.907, -28.634, 26.646], [11.713, -27.591, 28.355], [9.909, -26.55, 30.616], [9.9, -26.566, 24.357], [8.109, -25.512, 28.812], [9.91, -24.472, 26.196], [8.108, -25.514, 26.628], [9.911, -24.477, 28.352], [8.107, -23.439, 30.615], [8.119, -23.43, 24.35], [6.309, -22.392, 28.812], [8.113, -21.352, 26.206], [6.31, -22.393, 26.628], [8.111, -21.358, 28.36], [6.302, -20.314, 30.616], [6.326, -20.311, 24.358], [4.505, -19.269, 28.808], [6.311, -18.234, 26.2], [4.506, -19.272, 26.624], [6.306, -18.233, 28.356], [4.498, -17.188, 30.609], [4.516, -17.199, 24.343], [2.705, -16.149, 28.801], [4.507, -15.11, 26.186], [2.704, -16.15, 26.613], [4.504, -15.11, 28.343], [2.703, -14.076, 30.609], [2.706, -14.053, 24.343], [0.908, -13.033, 28.814], [2.705, -11.983, 26.2], [0.907, -13.028, 26.631], [2.707, -11.99, 28.356], [0.907, -10.959, 30.626], [0.899, -10.92, 24.386], [11.716, -25.511, 28.808], [13.514, -24.47, 26.187], [11.713, -25.512, 26.624], [13.517, -24.475, 28.344], [11.715, -23.443, 30.615], [11.715, -23.416, 24.358], [9.914, -22.396, 28.818], [11.715, -21.348, 26.214], [9.915, -22.394, 26.638], [11.717, -21.358, 28.367], [9.907, -20.323, 30.628], [9.931, -20.298, 24.388], [8.107, -19.275, 28.825], [9.914, -18.232, 26.23], [8.112, -19.276, 26.647], [9.91, -18.235, 28.382], [8.095, -17.191, 30.626], [8.133, -17.201, 24.386], [0.002, -0.005, 21.027], [-0.906, -7.805, 20.975], [1.818, -4.152, 21.003], [0.898, -11.993, 21.003], [3.615, -8.336, 21.001], [6.299, -4.68, 21.027], [2.699, -16.13, 21.024], [5.399, -12.494, 21.027], [8.104, -8.847, 21.02], [7.183, -16.638, 21.004], [9.909, -12.989, 21.002], [8.987, -20.817, 21.002], [8.384, -6.25, 19.421], [7.502, -14.038, 19.42], [10.214, -10.389, 19.422], [9.285, -18.211, 19.412], [12.018, -14.549, 19.411], [2.104, -1.55, 19.418], [-1.515, -13.017, 19.419], [1.208, -9.385, 19.414], [3.911, -5.727, 19.418], [3.01, -13.54, 19.419], [5.714, -9.903, 19.422], [4.787, -17.692, 19.418], [10.511, -7.802, 16.88], [9.61, -15.604, 16.88], [-0.3, -2.601, 16.88], [-1.201, -10.403, 16.88], [1.502, -6.762, 16.88], [4.204, -3.121, 16.88], [0.601, -14.564, 16.88], [3.303, -10.923, 16.88], [6.006, -7.282, 16.88], [5.105, -15.084, 16.88], [7.808, -11.443, 16.88], [6.907, -19.245, 16.88], [6.306, -4.681, 15.29], [5.406, -12.483, 15.29], [8.108, -8.842, 15.29], [7.207, -16.644, 15.29], [9.91, -13.004, 15.29], [0.0, 0.0, 15.29], [9.009, -20.806, 15.29], [-0.901, -7.802, 15.29], [1.802, -4.161, 15.29], [0.901, -11.963, 15.29], [3.604, -8.322, 15.29], [2.703, -16.124, 15.29], [8.408, -6.242, 12.762], [7.508, -14.044, 12.762], [10.21, -10.403, 12.762], [9.309, -18.205, 12.762], [12.012, -14.564, 12.762], [2.102, -1.56, 12.762], [-1.502, -13.004, 12.762], [1.201, -9.363, 12.762], [3.904, -5.722, 12.762], [3.003, -13.524, 12.762], [5.706, -9.883, 12.762], [4.805, -17.685, 12.762], [4.204, -3.121, 11.174], [3.303, -10.923, 11.174], [6.006, -7.282, 11.174], [5.105, -15.084, 11.174], [7.808, -11.443, 11.174], [10.511, -7.802, 11.174], [6.907, -19.245, 11.174], [9.61, -15.604, 11.174], [12.312, -11.963, 11.174], [11.412, -19.765, 11.174], [1.502, -6.762, 11.174], [0.601, -14.564, 11.174], [6.306, -4.681, 8.604], [5.406, -12.483, 8.604], [8.108, -8.842, 8.604], [7.207, -16.644, 8.604], [9.91, -13.004, 8.604], [0.0, 0.0, 8.604], [9.009, -20.806, 8.604], [-0.901, -7.802, 8.604], [1.802, -4.161, 8.604], [0.901, -11.963, 8.604], [3.604, -8.322, 8.604], [2.703, -16.124, 8.604], [2.102, -1.56, 7.0], [1.201, -9.363, 7.0], [3.904, -5.722, 7.0], [3.003, -13.524, 7.0], [5.706, -9.883, 7.0], [8.408, -6.242, 7.0], [4.805, -17.685, 7.0], [7.508, -14.044, 7.0], [10.21, -10.403, 7.0], [9.309, -18.205, 7.0], [12.012, -14.564, 7.0], [11.111, -22.366, 7.0]]}, "structure_after_dft": {"cell_A": [[-1.802, -15.604, 0.0], [12.613, -9.363, 0.0], [0.0, 0.0, 37.638]], "symbols": ["Zr", "Zr", "N", "N", "Cl", "Cl", "Zr", "Zr", "N", "N", "Cl", "Cl", "Zr", "Zr", "N", "N", "Cl", "Cl", "Zr", "Zr", "N", "N", "Cl", "Cl", "Zr", "Zr", "N", "N", "Cl", "Cl", "Zr", "Zr", "N", "N", "Cl", "Cl", "Zr", "Zr", "N", "N", "Cl", "Cl", "Zr", "Zr", "N", "N", "Cl", "Cl", "Zr", "Zr", "N", "N", "Cl", "Cl", "Zr", "Zr", "N", "N", "Cl", "Cl", "Zr", "Zr", "N", "N", "Cl", "Cl", "Zr", "Zr", "N", "N", "Cl", "Cl", "Zr", "Zr", "N", "N", "Cl", "Cl", "Zr", "Zr", "N", "N", "Cl", "Cl", "Zr", "Zr", "N", "N", "Cl", "Cl", "Zr", "Zr", "N", "N", "Cl", "Cl", "Zr", "Zr", "N", "N", "Cl", "Cl", "Zr", "Zr", "N", "N", "Cl", "Cl", "Zr", "Zr", "N", "N", "Cl", "Cl", "Bi", "Bi", "Bi", "Bi", "Bi", "Bi", "Bi", "Bi", "Bi", "Bi", "Bi", "Bi", "Bi", "Bi", "Bi", "Bi", "Bi", "Bi", "Bi", "Bi", "Bi", "Bi", "Bi", "Bi", "Bi", "Bi", "Bi", "Bi", "Bi", "Bi", "Bi", "Bi", "Bi", "Bi", "Bi", "Bi", "Bi", "Bi", "Bi", "Bi", "Bi", "Bi", "Bi", "Bi", "Bi", "Bi", "Bi", "Bi", "Bi", "Bi", "Bi", "Bi", "Bi", "Bi", "Bi", "Bi", "Bi", "Bi", "Bi", "Bi", "Bi", "Bi", "Bi", "Bi", "Bi", "Bi", "Bi", "Bi", "Bi", "Bi", "Bi", "Bi", "Bi", "Bi", "Bi", "Bi", "Bi", "Bi", "Bi", "Bi", "Bi", "Bi", "Bi", "Bi", "Bi", "Bi", "Bi", "Bi", "Bi", "Bi", "Bi", "Bi", "Bi", "Bi", "Bi", "Bi"], "positions_A": [[4.499, -31.755, 28.813], [6.309, -30.718, 26.212], [4.504, -31.757, 26.638], [6.3, -30.713, 28.372], [4.495, -29.67, 30.617], [4.516, -29.686, 24.367], [2.704, -28.635, 28.807], [4.505, -27.593, 26.192], [2.704, -28.633, 26.63], [4.502, -27.591, 28.355], [2.709, -26.555, 30.618], [2.692, -26.536, 24.366], [0.908, -25.514, 28.825], [2.701, -24.469, 26.202], [0.905, -25.51, 26.654], [2.708, -24.47, 28.364], [0.916, -23.429, 30.63], [0.874, -23.42, 24.403], [9.912, -34.88, 28.838], [11.712, -33.831, 26.232], [9.914, -34.876, 26.673], [11.717, -33.835, 28.39], [9.911, -32.795, 30.641], [9.911, -32.796, 24.433], [8.104, -31.754, 28.838], [9.908, -30.717, 26.231], [8.107, -31.757, 26.672], [9.908, -30.711, 28.389], [8.099, -29.664, 30.63], [8.111, -29.704, 24.401], [6.302, -28.631, 28.815], [8.107, -27.597, 26.202], [6.304, -28.634, 26.641], [8.104, -27.591, 28.363], [6.303, -26.548, 30.615], [6.305, -26.565, 24.36], [4.507, -25.512, 28.808], [6.307, -24.472, 26.189], [4.506, -25.511, 26.631], [6.307, -24.473, 28.352], [4.512, -23.431, 30.616], [4.495, -23.424, 24.361], [2.708, -22.389, 28.816], [4.505, -21.352, 26.192], [2.704, -22.389, 26.642], [4.509, -21.35, 28.355], [2.712, -20.304, 30.617], [2.687, -20.316, 24.368], [0.904, -19.266, 28.814], [2.702, -18.232, 26.188], [0.9, -19.269, 26.639], [2.705, -18.229, 28.351], [0.906, -17.187, 30.613], [0.891, -17.198, 24.358], [11.716, -31.751, 28.838], [13.51, -30.714, 26.213], [11.712, -31.752, 26.672], [13.519, -30.709, 28.373], [11.719, -29.662, 30.629], [11.688, -29.694, 24.399], [9.908, -28.628, 28.824], [11.708, -27.596, 26.2], [9.907, -28.632, 26.653], [11.712, -27.591, 28.362], [9.91, -26.548, 30.618], [9.903, -26.571, 24.366], [8.107, -25.512, 28.808], [9.911, -24.472, 26.193], [8.108, -25.513, 26.631], [9.91, -24.476, 28.355], [8.107, -23.439, 30.615], [8.121, -23.428, 24.36], [6.307, -22.394, 28.808], [8.113, -21.352, 26.202], [6.308, -22.393, 26.631], [8.109, -21.357, 28.364], [6.303, -20.315, 30.618], [6.328, -20.31, 24.366], [4.504, -19.271, 28.807], [6.312, -18.233, 26.2], [4.506, -19.272, 26.63], [6.305, -18.232, 28.361], [4.5, -17.188, 30.613], [4.517, -17.197, 24.358], [2.704, -16.151, 28.802], [4.507, -15.11, 26.187], [2.704, -16.15, 26.623], [4.503, -15.11, 28.35], [2.705, -14.076, 30.613], [2.703, -14.056, 24.359], [0.905, -13.035, 28.814], [2.704, -11.984, 26.201], [0.905, -13.029, 26.64], [2.706, -11.991, 28.362], [0.909, -10.961, 30.63], [0.898, -10.918, 24.4], [11.713, -25.513, 28.807], [13.514, -24.471, 26.188], [11.712, -25.512, 26.63], [13.515, -24.475, 28.351], [11.715, -23.444, 30.617], [11.718, -23.416, 24.368], [9.911, -22.398, 28.816], [11.716, -21.348, 26.214], [9.913, -22.394, 26.642], [11.715, -21.358, 28.374], [9.907, -20.325, 30.63], [9.936, -20.296, 24.403], [8.105, -19.276, 28.824], [9.915, -18.232, 26.232], [8.11, -19.275, 26.653], [9.909, -18.234, 28.389], [8.095, -17.191, 30.629], [8.138, -17.203, 24.399], [0.002, 0.004, 20.952], [-0.9, -7.798, 20.884], [1.826, -4.146, 20.925], [0.902, -11.988, 20.924], [3.626, -8.332, 20.925], [6.306, -4.677, 20.952], [2.705, -16.122, 20.958], [5.409, -12.485, 20.954], [8.111, -8.84, 20.961], [7.188, -16.627, 20.925], [9.915, -12.976, 20.926], [8.988, -20.813, 20.924], [8.387, -6.249, 19.323], [7.506, -14.026, 19.317], [10.214, -10.376, 19.323], [9.284, -18.205, 19.309], [12.025, -14.535, 19.309], [2.11, -1.54, 19.322], [-1.511, -13.012, 19.316], [1.219, -9.382, 19.312], [3.921, -5.722, 19.316], [3.018, -13.536, 19.322], [5.727, -9.895, 19.326], [4.789, -17.685, 19.322], [10.511, -7.802, 16.838], [9.61, -15.604, 16.838], [-0.3, -2.601, 16.838], [-1.201, -10.403, 16.838], [1.502, -6.762, 16.838], [4.204, -3.121, 16.838], [0.601, -14.564, 16.838], [3.303, -10.923, 16.838], [6.006, -7.282, 16.838], [5.105, -15.084, 16.838], [7.808, -11.443, 16.838], [6.907, -19.245, 16.838], [6.306, -4.681, 15.242], [5.406, -12.483, 15.242], [8.108, -8.842, 15.242], [7.207, -16.644, 15.242], [9.91, -13.004, 15.242], [0.0, 0.0, 15.242], [9.009, -20.806, 15.242], [-0.901, -7.802, 15.242], [1.802, -4.161, 15.242], [0.901, -11.963, 15.242], [3.604, -8.322, 15.242], [2.703, -16.124, 15.242], [8.408, -6.242, 12.777], [7.508, -14.044, 12.777], [10.21, -10.403, 12.777], [9.309, -18.205, 12.777], [12.012, -14.564, 12.777], [2.102, -1.56, 12.777], [-1.502, -13.004, 12.777], [1.201, -9.363, 12.777], [3.904, -5.722, 12.777], [3.003, -13.524, 12.777], [5.706, -9.883, 12.777], [4.805, -17.685, 12.777], [4.204, -3.121, 11.18], [3.303, -10.923, 11.18], [6.006, -7.282, 11.18], [5.105, -15.084, 11.18], [7.808, -11.443, 11.18], [10.511, -7.802, 11.18], [6.907, -19.245, 11.18], [9.61, -15.604, 11.18], [12.312, -11.963, 11.18], [11.412, -19.765, 11.18], [1.502, -6.762, 11.18], [0.601, -14.564, 11.18], [6.306, -4.681, 8.705], [5.406, -12.483, 8.705], [8.108, -8.842, 8.705], [7.207, -16.644, 8.705], [9.91, -13.004, 8.705], [0.0, 0.0, 8.705], [9.009, -20.806, 8.705], [-0.901, -7.802, 8.705], [1.802, -4.161, 8.705], [0.901, -11.963, 8.705], [3.604, -8.322, 8.705], [2.703, -16.124, 8.705], [2.102, -1.56, 7.093], [1.201, -9.363, 7.093], [3.904, -5.722, 7.093], [3.003, -13.524, 7.093], [5.706, -9.883, 7.093], [8.408, -6.242, 7.093], [4.805, -17.685, 7.093], [7.508, -14.044, 7.093], [10.21, -10.403, 7.093], [9.309, -18.205, 7.093], [12.012, -14.564, 7.093], [11.111, -22.366, 7.093]]}}], "notes_on_the_results": {"notes": ["in the slab's own method the sheet's conduction edge lies at −0.06 eV from the Fermi level, so with 0.1 eV of smearing electrons enter that band and hold the Fermi level there; the electron barrier uses HSE06's edge with its spin–orbit shift, which lies at +0.26 eV from that one"]}, "run_times": ["starting structure from the learned potential PET-MAD, 2 runs (186 to 210 atoms): 80 to 93 s each on 16 vCPUs (AMD EPYC).", "r²SCAN+rVV10 relaxation in our DFT code, 2 runs (186 to 210 atoms): 1,162 to 2,068 s each on 60 vCPUs (AMD EPYC).", "r²SCAN+rVV10 single point in our DFT code, 2 runs (186 to 210 atoms): 414 to 477 s each on 60 vCPUs (AMD EPYC).", "r²SCAN+rVV10 single points on the whole and its two parts in our DFT code, 2 runs (186 to 210 atoms): 459 to 915 s each on 60 vCPUs (AMD EPYC, Intel Xeon)."]}